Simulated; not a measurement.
{"material": "TiIr on 3C-SiC(001)", "family": "contacts to silicon carbide", "design": {"semiconductor": "3C-SiC", "face": "(001)", "contact": "TiIr"}, "name": "TiIr on 3C-SiC(001)", "semiconductor": "3C-SiC", "semiconductor_face": "(001)", "contact": "TiIr", "contact_structure": "relaxed from COD 1523519", "contact_space_group": "P4/mmm", "spin": "none, so any magnetic order is left out", "terminating_element": null, "segregated_element": null, "method": "Periodic cells of alternating semiconductor and contact, each with two interfaces and its own orientation of the contact, which takes the strain. The learned potential PET-MAD chose each cell's endings and arrangement. Our DFT code then relaxed all but the semiconductor's middle in r²SCAN (PAW, 480 eV). A barrier joins r²SCAN's Fermi level to the bulk's HSE06 band edges through the electrostatic potential in that middle, with spin–orbit coupling in the valence edge. It and the interface energy are means of the cell's two interfaces. The interface energy is against the bulk semiconductor and the strained contact, whose strain energy is the learned potential's, at the chemical potentials given, which are in the middle of any range that is left free, and against the pure element for any added atoms. That with no reservoir has each cell at the potentials that favour it least, of those that the two crystals allow. A relaxation has settled once its forces are under 0.12 eV/Å and the next step promises under 0.03 eV, or once they are under 0.35 eV/Å and two steps have gained under 0.03 eV.", "check_against_measurements": {"summary": "This method failed its comparison with measurements on such contacts. Against 8 published barriers of cleanly laid or reacted contacts on bare 6H-SiC, it was 0.39 eV off (root mean square), and 0.18 eV too high on average. Seven more, on oxygen-covered 3C-SiC, were 0.71 eV too low. Over all 15, the difference between two contacts was 0.51 eV off, which is worse than the 0.41 eV of predicting none, and had the right sign in only 12 of 23 pairs that differ by 0.2 eV or more. Most compounds, and interface energies, are unchecked. The calculated gaps are 0.11 to 0.14 eV under the measured ones in Hara's thesis (Kyoto University). So these values are this method's, and aren't known to be a real contact's.", "properties": {}}, "notes": ["with one cell, the barrier is that of the arrangement found, and another search could give a different one", "every interface is clean and at 0 K; the search lets the outer 3 to 4 Å of each crystal mix, which for a reactive metal can take up most or all of the contact, as that may be only 11 Å thick", "the search is short and can miss the lowest arrangement, and the barriers have no image lowering or band bending", "the k-mesh is shifted to leave out the zone's centre, so states at a band's very edge aren't sampled; a negative barrier means that the Fermi level lies in the band, and its size is rough", "VASP supplied the band edges' small steps from the k-mesh to the true extrema, and the spin–orbit shift"], "electron_barrier_eV": 0.43, "hole_barrier_eV": 1.79, "hse06_band_gap_eV": 2.22, "interface_energy_J_per_m2": 0.5, "interface_energy_with_no_reservoir_J_per_m2": 1.6, "values_are": "means over the cells", "cells_without_a_result": 0, "barrier_standard_error_eV": 0.27, "barrier_standard_error_is": "from the 0.27 eV by which such a contact's cells usually scatter", "chemical_potentials_against_the_elements_eV": {"Si": -0.36, "C": -0.36, "Ti": -0.94, "Ir": -0.94}, "cells": [{"contact_face": "(001)", "contact_strains_percent": [5.2, 5.2], "area_angstrom2": 37.9, "formula": "C36Ir20Si40Ti16", "electron_barrier_eV": 0.43, "hole_barrier_eV": 1.79, "interface_energy_J_per_m2": 0.5, "k_mesh": [4, 4, 1], "largest_force_eV_per_angstrom": 0.09, "relaxation_settled": true, "thickest_mixed_layer_angstrom": 0.0, "contact_atoms": 36, "contact_atoms_over_3.6_angstrom_from_the_semiconductors": 28, "structure_from_the_learned_potential": {"lattice_angstrom": [[6.157, 0.0, 0.0], [0.0, 6.157, 0.0], [0.003, 3.059, 35.848]], "species": ["Ir", "Ir", "Ir", "Ir", "Ti", "Ti", "Ti", "Ti", "Ir", "Ir", "Ir", "Ir", "Si", "Si", "Si", "Si", "C", "C", "C", "C", "Si", "Si", "Si", "Si", "C", "C", "C", "C", "Si", "Si", "Si", "Si", "C", "C", "C", "C", "Si", "Si", "Si", "Si", "C", "C", "C", "C", "Si", "Si", "Si", "Si", "C", "C", "C", "C", "Si", "Si", "Si", "Si", "C", "C", "C", "C", "Si", "Si", "Si", "Si", "C", "C", "C", "C", "Si", "Si", "Si", "Si", "C", "C", "C", "C", "Si", "Si", "Si", "Si", "C", "C", "C", "C", "Si", "Si", "Si", "Si", "Ir", "Ir", "Ir", "Ir", "Ti", "Ti", "Ti", "Ti", "Ir", "Ir", "Ir", "Ir", "Ti", "Ti", "Ti", "Ti", "Ir", "Ir", "Ir", "Ir", "Ti", "Ti", "Ti", "Ti"], "cartesian_positions_angstrom": [[3.082, 1.551, -15.268], [6.161, 4.63, -15.268], [0.004, 1.551, -15.268], [3.082, 4.63, -15.268], [4.621, 0.013, -13.682], [1.542, 0.013, -13.682], [4.621, 3.091, -13.681], [1.542, 3.091, -13.681], [3.081, 1.551, -12.242], [0.003, 4.63, -12.242], [3.081, 4.63, -12.242], [0.003, 1.552, -12.242], [1.54, 4.624, -10.356], [1.54, 1.545, -10.356], [4.618, 4.624, -10.356], [4.618, 1.545, -10.356], [1.539, 0.006, -9.258], [4.617, 0.006, -9.259], [4.618, 3.084, -9.26], [1.539, 3.084, -9.26], [3.079, 0.005, -8.168], [0.0, 0.005, -8.168], [3.079, 3.083, -8.17], [0.0, 3.083, -8.17], [3.078, 4.621, -7.086], [3.078, 1.544, -7.086], [-0.001, 4.621, -7.086], [-0.001, 1.544, -7.085], [1.539, 4.62, -5.99], [4.617, 4.62, -5.99], [4.618, 1.541, -5.99], [1.539, 1.541, -5.99], [1.539, 0.002, -4.902], [1.539, 3.081, -4.902], [4.618, 0.002, -4.901], [4.617, 3.081, -4.902], [3.079, 3.079, -3.81], [3.079, 0.0, -3.81], [6.157, 3.079, -3.81], [6.157, 0.0, -3.81], [3.079, 4.618, -2.721], [3.079, 1.539, -2.721], [6.157, 4.618, -2.721], [6.157, 1.539, -2.721], [4.618, 1.539, -1.633], [4.618, 4.618, -1.633], [1.539, 1.539, -1.633], [1.539, 4.618, -1.633], [4.618, 3.079, -0.544], [4.618, 0.0, -0.544], [1.539, 3.079, -0.544], [1.539, 0.0, -0.544], [0.0, 0.0, 0.544], [0.0, 3.079, 0.544], [3.079, 0.0, 0.544], [3.079, 3.079, 0.544], [0.0, 1.539, 1.633], [0.0, 4.618, 1.633], [3.079, 1.539, 1.633], [3.079, 4.618, 1.633], [1.539, 4.618, 2.721], [1.539, 1.539, 2.721], [4.618, 4.618, 2.721], [4.618, 1.539, 2.721], [1.539, 0.0, 3.81], [1.539, 3.079, 3.81], [4.618, 0.0, 3.81], [4.618, 3.079, 3.81], [3.079, 3.077, 4.898], [3.079, -0.002, 4.898], [6.157, 3.077, 4.898], [6.157, -0.001, 4.898], [3.078, 1.537, 5.994], [-0.0, 4.616, 5.994], [-0.0, 1.537, 5.994], [3.077, 4.616, 5.994], [1.539, 4.615, 7.08], [4.618, 1.536, 7.079], [4.618, 4.615, 7.079], [1.539, 1.537, 7.08], [4.618, -0.004, 8.169], [4.618, 3.076, 8.169], [1.54, -0.003, 8.17], [1.54, 3.075, 8.171], [0.002, -0.005, 9.267], [0.002, 3.074, 9.267], [3.081, -0.005, 9.266], [3.081, 3.074, 9.267], [0.001, 4.612, 11.145], [3.079, 1.533, 11.145], [3.079, 4.612, 11.145], [0.001, 1.533, 11.145], [4.618, 3.071, 12.582], [4.618, 6.15, 12.582], [1.54, 3.071, 12.582], [1.54, 6.15, 12.582], [3.08, 4.61, 14.175], [6.159, 1.531, 14.175], [6.159, 4.61, 14.175], [3.08, 1.531, 14.175], [1.541, 3.071, 15.792], [1.541, 6.15, 15.792], [4.62, 3.071, 15.792], [4.62, 6.15, 15.792], [3.082, 4.609, 17.375], [3.082, 1.53, 17.375], [6.16, 4.609, 17.375], [6.16, 1.53, 17.375], [1.543, 3.071, 18.961], [1.543, 6.15, 18.961], [4.622, 3.071, 18.961], [4.622, 6.15, 18.961]]}, "structure_relaxed_in_r2scan": {"lattice_angstrom": [[6.157, 0.0, 0.0], [0.0, 6.157, 0.0], [0.006, 3.081, 36.082]], "species": ["Ir", "Ir", "Ir", "Ir", "Ti", "Ti", "Ti", "Ti", "Ir", "Ir", "Ir", "Ir", "Si", "Si", "Si", "Si", "C", "C", "C", "C", "Si", "Si", "Si", "Si", "C", "C", "C", "C", "Si", "Si", "Si", "Si", "C", "C", "C", "C", "Si", "Si", "Si", "Si", "C", "C", "C", "C", "Si", "Si", "Si", "Si", "C", "C", "C", "C", "Si", "Si", "Si", "Si", "C", "C", "C", "C", "Si", "Si", "Si", "Si", "C", "C", "C", "C", "Si", "Si", "Si", "Si", "C", "C", "C", "C", "Si", "Si", "Si", "Si", "C", "C", "C", "C", "Si", "Si", "Si", "Si", "Ir", "Ir", "Ir", "Ir", "Ti", "Ti", "Ti", "Ti", "Ir", "Ir", "Ir", "Ir", "Ti", "Ti", "Ti", "Ti", "Ir", "Ir", "Ir", "Ir", "Ti", "Ti", "Ti", "Ti"], "cartesian_positions_angstrom": [[3.078, 1.538, -15.239], [6.156, 4.616, -15.239], [-0.001, 1.538, -15.239], [3.078, 4.616, -15.238], [4.616, -0.002, -13.714], [1.538, -0.002, -13.714], [4.616, 3.076, -13.714], [1.538, 3.076, -13.714], [3.077, 1.536, -12.243], [-0.002, 4.615, -12.243], [3.077, 4.615, -12.242], [-0.002, 1.536, -12.243], [1.538, 4.613, -10.382], [1.538, 1.536, -10.382], [4.616, 4.613, -10.382], [4.616, 1.536, -10.382], [1.539, -0.004, -9.278], [4.617, -0.004, -9.279], [4.617, 3.074, -9.277], [1.539, 3.074, -9.276], [3.078, -0.003, -8.182], [-0.001, -0.003, -8.182], [3.078, 3.076, -8.18], [-0.001, 3.076, -8.18], [3.078, 4.616, -7.087], [3.078, 1.536, -7.088], [0.001, 4.617, -7.088], [0.0, 1.536, -7.088], [1.539, 4.616, -5.995], [4.618, 4.616, -5.996], [4.618, 1.538, -5.996], [1.539, 1.539, -5.996], [1.54, -0.001, -4.903], [1.54, 3.077, -4.902], [4.618, -0.002, -4.904], [4.618, 3.077, -4.902], [3.079, 3.079, -3.81], [3.079, 0.0, -3.81], [6.157, 3.079, -3.81], [6.157, 0.0, -3.81], [3.079, 4.618, -2.721], [3.079, 1.539, -2.721], [6.157, 4.618, -2.721], [6.157, 1.539, -2.721], [4.618, 1.539, -1.633], [4.618, 4.618, -1.633], [1.539, 1.539, -1.633], [1.539, 4.618, -1.633], [4.618, 3.079, -0.544], [4.618, 0.0, -0.544], [1.539, 3.079, -0.544], [1.539, 0.0, -0.544], [0.0, 0.0, 0.544], [0.0, 3.079, 0.544], [3.079, 0.0, 0.544], [3.079, 3.079, 0.544], [0.0, 1.539, 1.633], [0.0, 4.618, 1.633], [3.079, 1.539, 1.633], [3.079, 4.618, 1.633], [1.539, 4.618, 2.721], [1.539, 1.539, 2.721], [4.618, 4.618, 2.721], [4.618, 1.539, 2.721], [1.539, 0.0, 3.81], [1.539, 3.079, 3.81], [4.618, 0.0, 3.81], [4.618, 3.079, 3.81], [3.078, 3.08, 4.904], [3.078, 0.002, 4.904], [6.157, 3.079, 4.904], [6.157, 0.002, 4.904], [3.081, 1.54, 6.0], [0.001, 4.619, 5.999], [0.001, 1.54, 6.0], [3.081, 4.619, 5.999], [1.541, 4.62, 7.092], [4.619, 1.542, 7.094], [4.62, 4.62, 7.093], [1.541, 1.541, 7.092], [4.618, 0.002, 8.193], [4.618, 3.081, 8.194], [1.54, 0.002, 8.192], [1.54, 3.081, 8.191], [0.0, 0.003, 9.3], [0.001, 3.082, 9.3], [3.078, 0.003, 9.3], [3.078, 3.082, 9.3], [-0.0, 4.621, 11.164], [3.079, 1.542, 11.164], [3.079, 4.621, 11.164], [0.0, 1.542, 11.164], [4.618, 3.08, 12.631], [4.618, 6.159, 12.631], [1.54, 3.08, 12.631], [1.54, 6.159, 12.631], [3.079, 4.619, 14.161], [6.157, 1.54, 14.16], [6.157, 4.619, 14.16], [3.079, 1.54, 14.161], [1.54, 3.079, 15.89], [1.54, 6.157, 15.89], [4.619, 3.079, 15.89], [4.619, 6.157, 15.89], [3.079, 4.616, 17.479], [3.079, 1.538, 17.479], [6.157, 4.616, 17.481], [6.157, 1.538, 17.48], [1.542, 3.078, 19.093], [1.542, 6.157, 19.093], [4.62, 3.078, 19.093], [4.62, 6.157, 19.093]]}}], "notes_on_the_results": {"notes": ["the search could add or remove atoms at the chemical potentials given, as if from a reservoir, and the interface energy includes what that gained; had the two crystals been their only source, with pure elements left over, the same cells would give 1.60 J/m², or less if those elements reacted in turn"]}, "run_times": ["structure search with the learned potential PET-MAD, 5 runs (112 to 170 atoms): 679 to 1,051 s each on 16 vCPUs (AMD EPYC).", "r²SCAN relaxation in our DFT code (112 atoms): 54 s on 16 vCPUs (AMD EPYC).", "r²SCAN single point in our DFT code (112 atoms): 336 s on 16 vCPUs (AMD EPYC)."]}